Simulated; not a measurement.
{"formula": "CsKIrF6", "space_group": "P312", "property": "refractive index and optical absorption", "method": {"name": "r²SCAN by independent particles, moved to HSE06's gap, without excitons, local fields, phonons or spin–orbit coupling", "program": "dft", "known_error": "We have no test on magnets, and in our tests on 54 other crystals with direct gaps over 1.2 eV, it missed the refractive index measured below the gap by 3% on average."}, "notes": ["Spin–orbit coupling, which is left out, may change the gap and this spectrum.", "The onsets share the error of HSE06's gap. In our one test on a magnet of a 4d or 5d metal HSE06's gap was about 2 eV wider than the measured one, and in 44 magnetic insulators of 3d metals it missed by 0.7 eV on average.", "Coordinates of k are in the reciprocal axes of the conventional cell.", "The remaining notes are on the crystal's structure and ground state.", "With spin–orbit coupling a gap in r²SCAN is usually too narrow, so it needn't be nearer the real one than the gap without.", "The magnetic orders were compared without spin–orbit coupling, which is strong on Ir, and can change which is lowest.", "r²SCAN can choose the wrong magnetic order, or give one to a crystal that really has none."], "caution": "Some of these results are doubtful; see the notes after them.", "structure": {"cell": {"a": 6.277, "c": 5.908}, "sites": [["Cs", "1a", 0, 0, 0], ["K", "1d", "1/3", "2/3", 0.5], ["Ir", "1f", "2/3", "1/3", 0.5], ["F", "6l", 0.4128, 0.0782, 0.6891]], "relaxed_in": "r²SCAN", "starting_structure": "a calculated one from the Alexandria database"}, "values": {"refractive_index_at_long_wavelengths": 1.46, "electronic_permittivity": 2.12, "refractive_index_at_589_nm": 1.47, "refractive_index_at_589_nm_by_polarisation": {"across c": 1.48, "along c": 1.46}, "birefringence_at_long_wavelengths": 0.012, "birefringence_at_589_nm": 0.019, "abbe_number": null, "onset_of_direct_absorption_at_1_per_μm_eV": 5.29, "onset_above_band_gap_eV": 3.1, "onset_of_direct_absorption_at_10_per_μm_eV": 5.91, "direct_absorption_at_589_nm_per_μm": 0, "efficiency_of_an_ideal_solar_cell_0.5_μm_thick_by_direct_absorption_percent": 1.4}, "ground_state": {"method": "r²SCAN", "program": "dft", "energy_above_hull_meV_per_atom": 53, "magnetic_order": "ferromagnetic", "kind_of_order_is_decided_in_this_method": false}, "notes_on_the_results": {"notes": ["Every transition is moved up by 1.61 eV, which makes the least direct gap 2.20 eV, as in HSE06. That is also its band gap, to within 0.02 eV.", "The transition across r²SCAN's least direct gap, at a point near k = (0, 0, 0.07), is forbidden or nearly so: its Kane energy 2|p|²/m is under 0.01 eV. No transition at that point up to 3.0 eV higher has a mean Kane energy of 1 eV.", "Direct absorption that is under 1 per μm, but can still matter in a thick piece, begins at the least direct gap of 2.20 eV.", "Some polarisation reaches 1 per μm at 2.27 eV, but from 2.31 to 5.24 eV none does, and only at 5.30 eV do they all. By axis, it is first reached at 2.27 eV across c and 5.24 eV along c. In between, the strongest absorption falls back to 0.00 per μm, at 2.48 eV.", "Up to 9 eV, the mean ε₂, smoothed by 0.1 eV, has peaks of 2.4 at 6.0 eV and 0.15 at 7.1 eV.", "The mean index rises by 0.0032 from 656 to 486 nm, for an Abbe number of 147.2, which doesn't count, since the crystal absorbs at or near those wavelengths.", "Sunlight (AM1.5G) offers 10.9 mA/cm² above the band gap of 2.19 eV, of which a film 500 nm thick on a mirror, with no reflection at its front, absorbs 0.8. With only the radiative loss of a perfect absorber with that gap, a film's efficiency would be 1.4%. That is as uncertain as the absorption near the edge.", "The shift exceeds the gap that it corrects, so the strength of the absorption near the edge is uncertain. Where that absorption is strong, the index is uncertain too, even at long wavelengths. In a magnet one shift for all transitions is crude, and those within an ion's own shell, which colour many such crystals, are missing. If p, d or f levels of Ir form a band edge, spin–orbit coupling mixes them, which can brighten a weak or forbidden transition, though not one that parity forbids, and can shrink the spread between polarisations.", "A weaker band lies below the main absorption, and the onset at 1 per μm may be either's.", "The remaining notes are on the crystal's structure and ground state.", "The magnetic order is undecided, since the lowest states are too close to rank with confidence.", "The gap depends on the order: in r²SCAN and on the same k-points, another state, with opposed spins and no net moment, has a gap that is 0.06 eV wider.", "Without a U, the gap in r²SCAN of a compound with moments on an open d shell can be several times too narrow.", "Spin–orbit coupling takes the ground state's largest spin moment from 0.53 to 0.32 μB."]}, "run_times": {"this_property": ["HSE06 single point with band energies (9 atoms, 4×4×4 k-mesh, bands at 2 k-points, spin-polarised): 49 s on 16 vCPUs (Intel Xeon).", "r²SCAN single point with independent-particle optics (9 atoms, 288 k-points, 83 bands, k·p interpolation between the k-points, spin-polarised): 2.9 min on 4 vCPUs (Intel Xeon).", "r²SCAN single point with independent-particle optics (9 atoms, 288 k-points, 1 k-point for the optics, 19 empty bands, spin-polarised): 88 s on 4 vCPUs (Intel Xeon).", "Together these used 30 vCPU-minutes."]}}